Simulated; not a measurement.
{"material": "amorphous B₀.₈Nb₀.₂O₁.₇ on Si", "family": "amorphous insulators on silicon, germanium and other cubic channels", "design": {"channel": "Si", "host": "B", "guest": "Nb", "share": 0.2, "nitrogen": 0}, "what": "one cell of amorphous B₀.₈Nb₀.₂O₁.₇", "formula": "Nb9B35O75", "method": "Quenched from the melt with the learned potential PET-MAD, which also gave the vibrations, and relaxed with its cell in r²SCAN (our DFT code). The gap with vibrations is from one snapshot, so its difference from the gap at rest is noisy. A gap is at Γ. It passes over one filled level for every 20 anions, and up to as many empty ones that are spread over fewer than ten atoms. The optical permittivity is from r²SCAN in VASP.", "check_against_measurements": {"summary": "This method failed its check, against internal photoemission from one group on 12 channels and photoemission from seven groups on silicon. Between channels, a change in the insulator's conduction edge over the channel's valence edge was 0.68 eV off (root mean square), where 0.5 was allowed and predicting no change gives 0.70. A change of insulator was 0.69 eV off for electrons, against 0.64, and 0.87 for holes, against 0.92. Without silica, both were about twice as far off as predicting no change. Against internal photoemission, the conduction edges of insulators other than silica lay 0.5 eV too low on silicon, on average, and 0.5 eV too high on germanium. Barriers for holes were 0.7 eV too high on average, and Al₂O₃'s and HfO₂'s on silicon 0.9 to 2.3 eV too high. Nine of the alloy channels weren't compared, SiGe among them. The channel's gap, which the barrier for electrons subtracts, is unchecked, as are the density, the permittivity and the bonds.", "properties": {}}, "caveats": ["By our own rule, a cell is partly crystallised if its cations' strongest Bragg peak is over half a perfect crystal's. Glassy ones have 0.15 to 0.4 of it, and some lie between.", "The hybrid's gaps of these glasses can miss those of real films by about 2 eV either way. Silica's is 9.9 eV against a measured 8.9 (Afanas'ev and Stesmans, 2000)."], "quench_ps": 14.1, "partly_crystallised": false, "density_g_cm3": 2.264, "optical_permittivity_zz": 2.446, "gap_ev": {"r2scan": 3.907, "hse06": 5.008, "dielectric_dependent_pbe0": 7.308, "dielectric_dependent_pbe0_with_vibrations": 6.87}, "cations": {"B": {"anions_around": 3.029, "median_bond_angstrom": 1.367}, "Nb": {"anions_around": 5.333, "median_bond_angstrom": 1.942}}, "largest_force_left_ev_angstrom": 0.053, "structure_from_learned_potential": {"lattice_angstrom": [[12.006, 0.0, 0.0], [0.0, 12.006, 0.0], [0.0, 0.0, 12.006]], "sites_fractional": [["O", 0.7148, 0.3821, 0.7898], ["B", 0.5273, 0.8974, 0.0219], ["O", 0.5241, 0.8554, 0.1283], ["O", 0.1451, 0.6008, 0.1419], ["B", 0.0546, 0.6445, 0.0891], ["O", 0.7786, 0.8962, 0.6043], ["B", 0.8752, 0.2065, 0.3305], ["O", 0.9007, 0.5072, 0.3155], ["O", 0.2233, 0.0709, 0.7018], ["B", 0.814, 0.5239, 0.3853], ["O", 0.0776, 0.5006, 0.6853], ["O", 0.2909, 0.0713, 0.2991], ["O", 0.3804, 0.1125, 0.5315], ["O", 0.1662, 0.2068, 0.2205], ["O", 0.4021, 0.1065, 0.8428], ["O", 0.0668, 0.4126, 0.2832], ["O", 0.057, 0.0723, 0.1302], ["O", 0.0774, 0.3667, 0.8672], ["B", 0.2317, 0.9301, 0.0553], ["B", 0.7859, 0.0027, 0.6442], ["O", 0.3567, 0.2083, 0.1724], ["O", 0.1471, 0.9667, 0.4963], ["O", 0.8732, 0.5024, 0.8156], ["O", 0.3662, 0.5468, 0.3589], ["O", 0.4842, 0.4428, 0.5475], ["B", 0.4011, 0.35, 0.9111], ["Nb", 0.1871, 0.4232, 0.7756], ["O", 0.7042, 0.3031, 0.5706], ["B", 0.7867, 0.8048, 0.9673], ["B", 0.3428, 0.2316, 0.0617], ["O", 0.8552, 0.9845, 0.2533], ["B", 0.3824, 0.6457, 0.3865], ["O", 0.3045, 0.9802, 0.1261], ["B", 0.7713, 0.9188, 0.2933], ["B", 0.956, 0.4079, 0.2982], ["O", 0.9177, 0.099, 0.9907], ["O", 0.401, 0.7426, 0.4217], ["B", 0.8088, 0.4407, 0.7481], ["O", 0.0996, 0.4275, 0.5034], ["Nb", 0.6754, 0.1734, 0.4802], ["O", 0.2558, 0.5639, 0.8182], ["O", 0.311, 0.3391, 0.8451], ["O", 0.2648, 0.3608, 0.4343], ["B", 0.7679, 0.3957, 0.552], ["O", 0.8313, 0.453, 0.0571], ["Nb", 0.2625, 0.0921, 0.8687], ["O", 0.5955, 0.5859, 0.4741], ["B", 0.7461, 0.276, 0.8327], ["O", 0.2336, 0.3593, 0.6383], ["B", 0.1877, 0.3409, 0.53], ["B", 0.4256, 0.8571, 0.3731], ["O", 0.8022, 0.029, 0.7504], ["O", 0.4862, 0.6628, 0.8571], ["O", 0.7721, 0.4363, 0.4465], ["O", 0.4167, 0.302, 0.0119], ["B", 0.0838, 0.895, 0.4335], ["B", 0.5046, 0.3609, 0.481], ["O", 0.7696, 0.6284, 0.3924], ["O", 0.6819, 0.7579, 0.5122], ["O", 0.0922, 0.1475, 0.8517], ["O", 0.0142, 0.9341, 0.353], ["O", 0.4863, 0.4216, 0.8778], ["B", 0.225, 0.5251, 0.1118], ["Nb", 0.2043, 0.468, 0.3393], ["O", 0.0311, 0.6137, 0.5324], ["O", 0.1566, 0.8564, 0.0974], ["O", 0.7716, 0.9024, 0.4068], ["Nb", 0.5724, 0.5383, 0.8284], ["O", 0.2345, 0.9549, 0.944], ["O", 0.6735, 0.1955, 0.8574], ["B", 0.9429, 0.0152, 0.3202], ["B", 0.2787, 0.5986, 0.9229], ["B", 0.0446, 0.841, 0.0937], ["O", 0.6901, 0.5729, 0.9113], ["O", 0.9539, 0.1262, 0.3469], ["O", 0.8599, 0.2647, 0.8414], ["O", 0.812, 0.7153, 0.0169], ["O", 0.1528, 0.223, 0.5215], ["O", 0.1608, 0.6149, 0.3845], ["B", 0.0911, 0.6718, 0.4546], ["B", 0.4531, 0.0336, 0.4895], ["O", 0.5829, 0.9909, 0.7501], ["B", 0.6831, 0.6602, 0.4595], ["Nb", 0.856, 0.5586, 0.965], ["O", 0.563, 0.0661, 0.4729], ["O", 0.7561, 0.8853, 0.9102], ["O", 0.8256, 0.447, 0.6353], ["Nb", 0.2254, 0.0905, 0.5533], ["O", 0.2681, 0.5217, 0.0071], ["O", 0.0098, 0.595, 0.9972], ["O", 0.5852, 0.9886, 0.9899], ["O", 0.7705, 0.0886, 0.5654], ["O", 0.3181, 0.7041, 0.9464], ["O", 0.6959, 0.8828, 0.2179], ["O", 0.4658, 0.8385, 0.9437], ["O", 0.9695, 0.9165, 0.0523], ["B", 0.3127, 0.9727, 0.241], ["B", 0.5825, 0.8651, 0.2258], ["B", 0.4227, 0.739, 0.9185], ["B", 0.7439, 0.8535, 0.5046], ["O", 0.5363, 0.2803, 0.425], ["O", 0.4159, 0.9319, 0.4669], ["O", 0.2629, 0.4544, 0.1914], ["O", 0.0417, 0.2627, 0.0744], ["O", 0.3414, 0.8779, 0.2906], ["O", 0.8977, 0.3105, 0.2973], ["O", 0.7627, 0.1826, 0.3533], ["B", 0.2703, 0.1623, 0.2305], ["B", 0.0888, 0.1829, 0.1405], ["O", 0.5911, 0.5559, 0.6697], ["O", 0.0871, 0.7844, 0.4537], ["B", 0.067, 0.5129, 0.5749], ["Nb", 0.9934, 0.2311, 0.9233], ["B", 0.5581, 0.5339, 0.5654], ["B", 0.9782, 0.0304, 0.0559], ["O", 0.0063, 0.7398, 0.1285], ["Nb", 0.6702, 0.0299, 0.8547], ["O", 0.2577, 0.1833, 0.003], ["O", 0.5368, 0.8541, 0.3275]]}, "structure_after_r2scan": {"lattice_angstrom": [[11.672, 0.061, -0.384], [0.061, 11.817, 0.037], [-0.384, 0.037, 12.852]], "sites_fractional": [["O", 0.6902, 0.3612, 0.806], ["B", 0.5211, 0.8824, 0.012], ["O", 0.507, 0.8735, 0.1169], ["O", 0.1505, 0.6163, 0.1508], ["B", 0.0612, 0.653, 0.084], ["O", 0.7192, 0.8954, 0.5753], ["B", 0.8852, 0.2299, 0.3582], ["O", 0.9532, 0.5106, 0.3825], ["O", 0.2208, 0.1103, 0.7081], ["B", 0.875, 0.5176, 0.4569], ["O", 0.1124, 0.5093, 0.6814], ["O", 0.2572, 0.059, 0.2195], ["O", 0.3859, 0.1207, 0.5419], ["O", 0.1573, 0.2313, 0.1785], ["O", 0.4225, 0.0783, 0.8409], ["O", 0.1121, 0.4202, 0.3192], ["O", 0.0154, 0.0962, 0.1261], ["O", 0.07, 0.3271, 0.8071], ["B", 0.1882, 0.9096, 0.9949], ["B", 0.7327, 0.9992, 0.6213], ["O", 0.3571, 0.2223, 0.1639], ["O", 0.1428, 0.0064, 0.5053], ["O", 0.8806, 0.4031, 0.8907], ["O", 0.4025, 0.5808, 0.4026], ["O", 0.4833, 0.4483, 0.5765], ["B", 0.4056, 0.3173, 0.9034], ["Nb", 0.1956, 0.4004, 0.7722], ["O", 0.7194, 0.3177, 0.5853], ["B", 0.7678, 0.7802, 0.8971], ["B", 0.3621, 0.2196, 0.0584], ["O", 0.8441, 0.0082, 0.2744], ["B", 0.4123, 0.6874, 0.4034], ["O", 0.2357, 0.9131, 0.0934], ["B", 0.7559, 0.9367, 0.2926], ["B", 0.9984, 0.4157, 0.3408], ["O", 0.8866, 0.1085, 0.9749], ["O", 0.4174, 0.7918, 0.4109], ["B", 0.8176, 0.3691, 0.7963], ["O", 0.1745, 0.4677, 0.5155], ["Nb", 0.6671, 0.2079, 0.4814], ["O", 0.2556, 0.5146, 0.862], ["O", 0.3043, 0.2835, 0.8507], ["O", 0.3349, 0.3754, 0.463], ["B", 0.8094, 0.3892, 0.6058], ["O", 0.8374, 0.5046, 0.0997], ["Nb", 0.2777, 0.0942, 0.8639], ["O", 0.6351, 0.5514, 0.509], ["B", 0.7036, 0.2422, 0.8106], ["O", 0.2772, 0.3588, 0.6512], ["B", 0.2376, 0.3618, 0.5464], ["B", 0.4074, 0.8999, 0.3373], ["O", 0.7307, 0.0128, 0.724], ["O", 0.4791, 0.6233, 0.8631], ["O", 0.8672, 0.429, 0.5231], ["O", 0.433, 0.2876, 0.0047], ["B", 0.0933, 0.9209, 0.4464], ["B", 0.4555, 0.3768, 0.496], ["O", 0.8157, 0.6172, 0.4614], ["O", 0.6617, 0.7444, 0.4721], ["O", 0.0859, 0.1256, 0.877], ["O", 0.0012, 0.939, 0.379], ["O", 0.4745, 0.3901, 0.8545], ["B", 0.2335, 0.5371, 0.1384], ["Nb", 0.2474, 0.4953, 0.365], ["O", 0.0977, 0.6502, 0.5496], ["O", 0.08, 0.8692, 0.976], ["O", 0.7479, 0.9051, 0.3944], ["Nb", 0.5785, 0.5066, 0.8277], ["O", 0.2459, 0.9461, 0.9111], ["O", 0.6247, 0.1679, 0.823], ["B", 0.9327, 0.0282, 0.3458], ["B", 0.2795, 0.5606, 0.9572], ["B", 0.0021, 0.8501, 0.0507], ["O", 0.6985, 0.5459, 0.9152], ["O", 0.9523, 0.1359, 0.3799], ["O", 0.8259, 0.2363, 0.7998], ["O", 0.8398, 0.7126, 0.9423], ["O", 0.1768, 0.2601, 0.5165], ["O", 0.1821, 0.638, 0.3861], ["B", 0.1355, 0.7022, 0.4628], ["B", 0.4433, 0.0636, 0.463], ["O", 0.5111, 0.9359, 0.7221], ["B", 0.7051, 0.639, 0.4838], ["Nb", 0.8646, 0.5408, 0.976], ["O", 0.5539, 0.0926, 0.4506], ["O", 0.6982, 0.8449, 0.8499], ["O", 0.8486, 0.4191, 0.7032], ["Nb", 0.231, 0.12, 0.5688], ["O", 0.2615, 0.4981, 0.044], ["O", 0.0231, 0.5888, 0.0014], ["O", 0.5734, 0.9683, 0.9661], ["O", 0.7481, 0.0945, 0.5578], ["O", 0.3266, 0.6662, 0.969], ["O", 0.6845, 0.9092, 0.2095], ["O", 0.4782, 0.7964, 0.9491], ["O", 0.9215, 0.9316, 0.066], ["B", 0.2721, 0.9485, 0.1904], ["B", 0.567, 0.8985, 0.2084], ["B", 0.4271, 0.6985, 0.9282], ["B", 0.7094, 0.8508, 0.4777], ["O", 0.5314, 0.3106, 0.4519], ["O", 0.3796, 0.9886, 0.4087], ["O", 0.2918, 0.4963, 0.2277], ["O", 0.0264, 0.2736, 0.0368], ["O", 0.3183, 0.8736, 0.2607], ["O", 0.9348, 0.3225, 0.319], ["O", 0.7693, 0.2313, 0.3764], ["B", 0.2566, 0.1672, 0.1877], ["B", 0.0651, 0.2004, 0.1156], ["O", 0.6068, 0.5513, 0.69], ["O", 0.1375, 0.8153, 0.4572], ["B", 0.1255, 0.5431, 0.5837], ["Nb", 0.9742, 0.221, 0.9028], ["B", 0.5763, 0.5169, 0.5907], ["B", 0.9378, 0.0455, 0.0545], ["O", 0.0077, 0.7526, 0.1074], ["Nb", 0.5996, 0.9966, 0.8159], ["O", 0.2886, 0.1465, 0.0069], ["O", 0.5178, 0.913, 0.2992]]}, "run_times": ["r²SCAN and HSE06 on the channel's crystal in our DFT code (8 atoms): 26 s on 16 vCPUs (Intel Xeon).", "melt, quench and vibrations of the glass with PET-MAD, 6 runs (119 atoms): 2,079 to 3,097 s each on 4 vCPUs (AMD EPYC, Intel Xeon).", "r²SCAN relaxation of the glass in our DFT code, 6 runs (119 atoms): 499 to 1,182 s each on 16 vCPUs (AMD EPYC, Intel Xeon).", "levels of the glass in our DFT code, once with HSE06 and twice with dielectric-dependent PBE0, 6 runs (119 atoms): 272 to 757 s each on 16 vCPUs (AMD EPYC, Intel Xeon).", "melt and quench of the insulator on the channel with PET-MAD, 10 runs (239 atoms): 668 to 5,794 s each on 16 vCPUs (AMD EPYC, Intel Xeon).", "r²SCAN relaxation of the stack in our DFT code, 10 runs (239 atoms): 198 to 500 s each on 16 vCPUs (AMD EPYC, Intel Xeon)."]}